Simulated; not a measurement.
{"series": "Guests making the same hops into vacancies of amorphous Ni₅₀Zr₅₀, in which only the guest changes", "guest": "Bi", "host": "amorphous Ni₅₀Zr₅₀", "what": "One Bi atom on a site of Ni or Zr, hopping into a vacancy of that site's element beside it. A real glass needn't diffuse by vacancies, which can close up, above all when it's warm.", "method": "Plane-wave PAW DFT in our DFT code, in neutral cells at the host's own lattice, with a Gaussian smearing of 0.1 eV and no vibrational terms. r²SCAN relaxed the atoms to about 0.025 eV/Å, and ran climbing-image elastic bands to 0.06, at the one k-point (¼, ¼, ¼) and without the program's default test that a top has only one unstable direction. Its energies are single points with a search for lower electronic states, on a shifted 2×2×2 mesh, with a smooth cutoff centred on 510 eV, and are extrapolated to no smearing. PBEsol and RPBE have the same structures, scaled to the host's volume in that functional, with no relaxation or search of their own, so a very low barrier can come out negative. They start from r²SCAN's state, or for a foreign guest from V to Ni afresh, with a moment on it.", "search": "The learned potential PET-MAD-S 1.6 tried 96 random vacancies, each with up to three of its nearest like atoms. 54 stayed open at both ends of a hop with a barrier, and each took its easiest such hop. r²SCAN ran 12 of them for the host's own atom, and these are among those that it confirmed. So they aren't a fair sample of all its sites, and probably favour that atom over a guest. A guest starts from that atom's band. The potential also relaxed three bowed paths for it, and r²SCAN ran the lowest that went another way, if that was about as low. Other neighbours' hops, and the vacancy's way back round the guest, weren't tried.", "definitions": "The substitution energy is that of exchanging a host atom for the guest, with both elements as reservoirs. It and the binding count from any lower state to which the host relaxed once its atom was put back (host_settled_by_eV). A vacancy's formation energy is against its own element too. The binding is positive where the guest makes the vacancy cheaper to form. The barrier is the path's top over its start. The activation over the host's own atom is the guest's barrier, less that atom's on the same hop and less the binding. An element's reference is its crystal, relaxed in each functional: rhombohedral Bi; face-centred cubic Ni (μB an atom: 0.7 in r²SCAN, 0.6 in PBEsol, 0.7 in RPBE); hexagonal close-packed Zr. A rate is (kT/h) exp(−barrier/kT), with that prefactor assumed, for a guest that is already at the start. It ignores the hop back, and so is no rate of diffusion. Neighbours lie within 0.45 Å of the sum of the two covalent radii. Charges and volumes are Bader's, and are null where the program warned of unstable basins at or beside the guest, and for Be, whose charges proved erratic. Moments are Hirshfeld's, and in a host that is otherwise no magnet a small one on the cell alone may be an artefact. atoms_near lists those within 3.6 Å of the guest, by their x, y and z from it in Å. band is at the one k-point, and gives each image's distance of the guest from its start in Å, and its energy in eV. Of the other bands, an unfinished one was usually stopped as too high, so its top is no saddle, and one to no well ends under 0.05 eV below its top. band's_warnings are the program's own codes. estimated_change_at_a_relaxed_volume_eV comes from the pressures and the bulk modulus, and isn't included in any value.", "lab_check": "This missed its check. In 14 cases in glasses of metals alone, changes between guests in the main method's mean activation over the host's own atom were set against those in measured activation energies of diffusion (Hahn et al., 1987; Dörner and Mehrer, 1991; Sharma et al., 1994; Faupel et al., 2003). They were off by a mean of 0.28 eV, or 99% of their measured size, and 3 of the 6 over 0.3 eV had the right sign. No barrier, binding, substitution energy or vacancy's energy was checked by itself.", "known_errors": "Sites differ, and one guest's barriers in one host scatter by a median 60% of their mean. A missed path leaves a barrier too high. Twice as many bowed paths from another seed moved 48 barriers by a mean of 0.000 eV (0.0% of their mean size). Going from the one k-point to the mesh moved 1309 barriers of voids and vacancies by a mean of 0.05 eV (5% of their mean size), and a 3×3×3 mesh then moved 16 voids' barriers by a mean of 0.02 eV (1% of their mean size). VASP's r²SCAN, on the same structures, differed from 23 barriers by a mean of 0.005 eV (0.5% of their mean size). The test of a top's order left 13 voids' barriers unchanged, 12 of them in metallic glasses. Three more, in trial cells of nitrides, gave no comparison, as the repeat found a lower start. No larger cell was tried.", "the_host": {"cells": "3 periodic cells with no surface, chosen from four or five for a low energy and no strong Bragg peak, though so small a cell can be partly ordered or demixed. Learned potentials quenched them from the melt (NEP89, under 1 GPa, at about 1, 20 and 30 K/ps). The learned PET-MAD-S 1.6 annealed each briefly and kept whichever of 380 or more local disturbances, swaps of unlike atoms among them, lowered it, and r²SCAN relaxed it to about zero stress. Such a glass can still settle further, and a deposited film can be more porous, less pure or crystalline.", "atoms_in_a_cell": {"Ni": 50, "Zr": 50}, "in_r²SCAN_without_spin": {"density_g_cm3": 7.52, "one_cell's_rough_bulk_modulus_GPa": 140, "states_at_the_Fermi_level_per_eV_and_atom": 0.84, "mean_Bader_charges_e": {"Ni": -1.28, "Zr": 1.28}}}, "over_the_hops": {"on_Ni_sites": {"substitution_energy_eV": {"count": 2, "mean": {"r²SCAN": 0.96, "PBEsol": 0.96, "RPBE": 1.11}, "r²SCAN's_range": [0.91, 1.0], "r²SCAN's_standard_error": 0.05, "methods'_agreement_beyond_0.05_eV": {"on_each_member's_sign": {"agree": 2, "disagree": 0}, "on_each_pair's_order": {"agree": 0, "disagree": 1}}}, "binding_to_the_vacancy_eV": {"count": 1, "mean": {"r²SCAN": 0.31, "PBEsol": 0.18, "RPBE": 0.22}, "methods'_agreement_beyond_0.05_eV": {"on_each_member's_sign": {"agree": 1, "disagree": 0}}}, "barrier_eV": {"count": 1, "mean": {"r²SCAN": 0.37, "PBEsol": 0.43, "RPBE": 0.36}, "methods'_agreement_beyond_0.05_eV": {"on_each_member's_sign": {"agree": 1, "disagree": 0}}}, "activation_over_the_host's_own_atom_eV": {"count": 1, "mean": {"r²SCAN": -0.54, "PBEsol": -0.34, "RPBE": -0.43}, "methods'_agreement_beyond_0.05_eV": {"on_each_member's_sign": {"agree": 1, "disagree": 0}}}}, "on_Zr_sites": {"substitution_energy_eV": {"count": 2, "mean": {"r²SCAN": 0.24, "PBEsol": 0.19, "RPBE": 0.36}, "r²SCAN's_range": [-0.05, 0.52], "r²SCAN's_standard_error": 0.29, "methods'_agreement_beyond_0.05_eV": {"on_each_member's_sign": {"agree": 1, "disagree": 1}, "on_each_pair's_order": {"agree": 1, "disagree": 0}}}, "binding_to_the_vacancy_eV": {"count": 2, "mean": {"r²SCAN": 0.09, "PBEsol": 0.12, "RPBE": 0.14}, "r²SCAN's_range": [0.07, 0.11], "r²SCAN's_standard_error": 0.02, "methods'_agreement_beyond_0.05_eV": {"on_each_member's_sign": {"agree": 2, "disagree": 0}, "on_each_pair's_order": {"agree": 0, "disagree": 0, "too_close_to_tell": 1}}}, "barrier_eV": {"count": 2, "mean": {"r²SCAN": 0.17, "PBEsol": 0.2, "RPBE": 0.2}, "r²SCAN's_range": [0.13, 0.21], "r²SCAN's_standard_error": 0.04, "methods'_agreement_beyond_0.05_eV": {"on_each_member's_sign": {"agree": 2, "disagree": 0}, "on_each_pair's_order": {"agree": 0, "disagree": 0, "too_close_to_tell": 1}}}, "activation_over_the_host's_own_atom_eV": {"count": 2, "mean": {"r²SCAN": -0.06, "PBEsol": -0.09, "RPBE": -0.11}, "r²SCAN's_range": [-0.08, -0.05], "r²SCAN's_standard_error": 0.02, "methods'_agreement_beyond_0.05_eV": {"on_each_member's_sign": {"agree": 1, "disagree": 0, "too_close_to_tell": 1}, "on_each_pair's_order": {"agree": 0, "disagree": 0, "too_close_to_tell": 1}}}}}, "hops": [{"hop": 1, "cell": 1, "between_sites_of": "Ni", "no_barrier": "From both sites the guest relaxed to within 1 Å of one place, so it makes no hop between them.", "no_binding": "The guest's places with and without the vacancy are 2.1 Å apart, so the difference between two sites would count as binding.", "doubts": ["At the start, the guest lies over 1 Å from its place in the hop of the host's own atom."], "substitution_energy_eV": {"r²SCAN": 0.91, "PBEsol": 1.02, "RPBE": 1.14}, "barrier_of_the_host's_own_atom_eV": {"r²SCAN": 0.18, "PBEsol": 0.24, "RPBE": 0.22}, "vacancy's_formation_energy_with_no_guest_eV": {"r²SCAN": 1.71, "PBEsol": 1.78, "RPBE": 1.68}, "in_r²SCAN": {"with_no_vacancy": {"distance_from_the_site_Å": 0.2, "neighbours": {"Ni": {"count": 2, "shortest_Å": 2.58, "mean_Å": 2.66}, "Zr": {"count": 8, "shortest_Å": 2.83, "mean_Å": 3.04}}, "charge_e": -1.25, "volume_Å³": 28.2, "moment_μB": 0.0}, "at_the_start": {"neighbours": {"Ni": {"count": 2, "shortest_Å": 2.9, "mean_Å": 2.95}, "Zr": {"count": 8, "shortest_Å": 2.94, "mean_Å": 3.08}}, "charge_e": -1.25, "volume_Å³": 30.5, "moment_μB": 0.0, "atoms_near": "Ni 0.49 2.39 1.57; Zr 0.17 -0.81 2.82; Zr 0.77 0.47 -2.82; Zr -0.17 -2.52 -1.57; Zr -2.10 1.72 1.26; Zr 2.47 1.69 0.06; Ni -0.06 -2.81 1.09; Zr -2.35 0.38 -2.04; Zr -2.88 -1.24 0.77; Zr -0.15 3.21 -1.04"}}}, {"hop": 2, "cell": 1, "between_sites_of": "Zr", "barrier_eV": {"r²SCAN": 0.21, "PBEsol": 0.25, "RPBE": 0.2}, "end_over_start_eV": {"r²SCAN": -0.5, "PBEsol": -0.57, "RPBE": -0.54}, "substitution_energy_eV": {"r²SCAN": -0.05, "PBEsol": -0.11, "RPBE": 0.1}, "binding_to_the_vacancy_eV": {"r²SCAN": 0.11, "PBEsol": 0.17, "RPBE": 0.18}, "activation_over_the_host's_own_atom_eV": {"r²SCAN": -0.05, "PBEsol": -0.07, "RPBE": -0.16}, "barrier_of_the_host's_own_atom_eV": {"r²SCAN": 0.15, "PBEsol": 0.15, "RPBE": 0.18}, "vacancy's_formation_energy_with_no_guest_eV": {"r²SCAN": 2.95, "PBEsol": 3.17, "RPBE": 2.8}, "log10_of_the_hop's_rate_per_s": {"100 °C": {"r²SCAN": 10.0, "PBEsol": 9.5, "RPBE": 10.2, "spread": 0.7}, "400 °C": {"r²SCAN": 11.5, "PBEsol": 11.3, "RPBE": 11.7, "spread": 0.4}}, "in_r²SCAN": {"with_no_vacancy": {"distance_from_the_site_Å": 0.1, "neighbours": {"Ni": {"count": 5, "shortest_Å": 2.6, "mean_Å": 2.78}, "Zr": {"count": 8, "shortest_Å": 3.12, "mean_Å": 3.24}}, "charge_e": -0.57, "volume_Å³": 25.7, "moment_μB": 0.0}, "at_the_start": {"neighbours": {"Ni": {"count": 5, "shortest_Å": 2.6, "mean_Å": 2.76}, "Zr": {"count": 7, "shortest_Å": 3.05, "mean_Å": 3.24}}, "charge_e": -0.5, "volume_Å³": 27.1, "moment_μB": 0.0, "atoms_near": "Ni 2.34 0.41 1.06; Ni -2.57 0.08 -0.43; Ni 1.09 2.35 -0.65; Ni 0.87 -1.98 -1.77; Zr -1.74 -2.11 -1.35; Zr -1.64 2.68 -0.31; Ni -0.06 -3.11 0.55; Zr 2.59 0.20 -1.82; Zr 2.36 -2.15 0.54; Zr -1.91 -1.89 1.82; Zr 0.79 -0.23 3.27; Zr 0.97 2.76 1.89; Ni -1.74 2.15 2.25"}, "at_the_top": {"neighbours": {"Ni": {"count": 4, "shortest_Å": 2.53, "mean_Å": 2.67}, "Zr": {"count": 4, "shortest_Å": 2.97, "mean_Å": 3.18}}, "charge_e": -0.38, "volume_Å³": 29.0, "moment_μB": 0.0, "atoms_near": "Ni 1.27 2.15 0.42; Ni -2.42 -0.17 0.74; Ni 0.98 -2.28 -0.77; Zr 2.83 -0.02 -0.89; Ni 2.28 0.20 1.95; Zr -1.73 -2.46 -0.17; Zr -1.56 2.51 0.83"}, "moving_most_across_the_top": "the guest", "at_the_end": {"neighbours": {"Ni": {"count": 5, "shortest_Å": 2.71, "mean_Å": 2.93}, "Zr": {"count": 7, "shortest_Å": 3.15, "mean_Å": 3.31}}, "charge_e": -0.5, "volume_Å³": 28.6, "moment_μB": 0.0}, "jump_Å": 2.67, "neighbours_left_behind": 6, "other_atoms_that_moved_over_1_Å": [], "band": [[0.0, 0.0], [0.2, 0.03], [0.4, 0.1], [1.1, 0.21], [1.6, 0.08], [2.1, -0.26], [2.5, -0.44], [2.7, -0.47]], "moved_with_spin": false, "rise_in_the_cell's_pressure_from_start_to_top_GPa": 0.09, "estimated_change_at_a_relaxed_volume_eV": {"barrier": 0.0}}}, {"hop": 3, "cell": 2, "between_sites_of": "Zr", "barrier_eV": {"r²SCAN": 0.13, "PBEsol": 0.16, "RPBE": 0.21}, "end_over_start_eV": {"r²SCAN": -0.43, "PBEsol": -0.37, "RPBE": -0.3}, "substitution_energy_eV": {"r²SCAN": 0.52, "PBEsol": 0.49, "RPBE": 0.63}, "binding_to_the_vacancy_eV": {"r²SCAN": 0.07, "PBEsol": 0.07, "RPBE": 0.1}, "activation_over_the_host's_own_atom_eV": {"r²SCAN": -0.08, "PBEsol": -0.11, "RPBE": -0.05}, "barrier_of_the_host's_own_atom_eV": {"r²SCAN": 0.14, "PBEsol": 0.2, "RPBE": 0.16}, "vacancy's_formation_energy_with_no_guest_eV": {"r²SCAN": 1.67, "PBEsol": 1.68, "RPBE": 1.5}, "log10_of_the_hop's_rate_per_s": {"100 °C": {"r²SCAN": 11.1, "PBEsol": 10.7, "RPBE": 10.1, "spread": 1.0}, "400 °C": {"r²SCAN": 12.2, "PBEsol": 12.0, "RPBE": 11.6, "spread": 0.6}}, "in_r²SCAN": {"with_no_vacancy": {"distance_from_the_site_Å": 0.1, "neighbours": {"Ni": {"count": 6, "shortest_Å": 2.68, "mean_Å": 2.8}, "Zr": {"count": 6, "shortest_Å": 2.95, "mean_Å": 3.09}}, "charge_e": -0.63, "volume_Å³": 24.6, "moment_μB": 0.0}, "at_the_start": {"neighbours": {"Ni": {"count": 6, "shortest_Å": 2.6, "mean_Å": 2.81}, "Zr": {"count": 5, "shortest_Å": 2.94, "mean_Å": 3.07}}, "charge_e": -0.56, "volume_Å³": 25.3, "moment_μB": 0.0, "atoms_near": "Ni 0.75 -1.89 1.62; Ni 0.59 2.11 -1.59; Ni 1.99 0.44 1.85; Ni 2.60 0.79 -0.78; Ni -1.56 -2.42 -0.46; Zr 0.64 2.55 1.32; Zr -1.81 -0.13 -2.39; Zr 0.95 -2.38 -1.57; Ni 0.98 -0.08 -2.91; Zr -2.97 -0.57 0.86; Zr -2.26 2.37 -0.13; Ni -1.89 1.56 2.31"}, "at_the_top": {"neighbours": {"Ni": {"count": 4, "shortest_Å": 2.51, "mean_Å": 2.65}, "Zr": {"count": 7, "shortest_Å": 2.89, "mean_Å": 3.31}}, "charge_e": -0.45, "volume_Å³": 26.3, "moment_μB": 0.0, "atoms_near": "Ni 1.50 -1.90 0.66; Ni -1.49 1.73 1.30; Ni 2.52 0.50 0.75; Ni -1.13 -2.05 -1.51; Zr -2.86 -0.26 -0.35; Zr 1.34 2.64 -0.08; Zr -0.90 0.35 -3.11; Zr 1.46 -1.92 -2.37; Zr -1.77 2.66 -1.11; Ni 2.74 0.62 -1.90"}, "moving_most_across_the_top": "the guest", "at_the_end": {"neighbours": {"Ni": {"count": 5, "shortest_Å": 2.51, "mean_Å": 2.71}, "Zr": {"count": 6, "shortest_Å": 2.95, "mean_Å": 3.2}}, "charge_e": -0.51, "volume_Å³": 25.8, "moment_μB": 0.0}, "jump_Å": 2.77, "neighbours_left_behind": 7, "other_atoms_that_moved_over_1_Å": [], "band": [[0.0, 0.0], [0.5, 0.05], [0.8, 0.04], [0.8, 0.1], [1.2, 0.15], [1.9, 0.06], [2.5, -0.25], [2.8, -0.36]], "moved_with_spin": false, "rise_in_the_cell's_pressure_from_start_to_top_GPa": 0.17, "estimated_change_at_a_relaxed_volume_eV": {"barrier": 0.01}}}, {"hop": 4, "cell": 3, "between_sites_of": "Ni", "barrier_eV": {"r²SCAN": 0.37, "PBEsol": 0.43, "RPBE": 0.36}, "end_over_start_eV": {"r²SCAN": -0.01, "PBEsol": 0.1, "RPBE": 0.02}, "substitution_energy_eV": {"r²SCAN": 1.0, "PBEsol": 0.89, "RPBE": 1.09}, "binding_to_the_vacancy_eV": {"r²SCAN": 0.31, "PBEsol": 0.18, "RPBE": 0.22}, "activation_over_the_host's_own_atom_eV": {"r²SCAN": -0.54, "PBEsol": -0.34, "RPBE": -0.43}, "barrier_of_the_host's_own_atom_eV": {"r²SCAN": 0.6, "PBEsol": 0.59, "RPBE": 0.57}, "vacancy's_formation_energy_with_no_guest_eV": {"r²SCAN": 1.24, "PBEsol": 1.26, "RPBE": 1.25}, "log10_of_the_hop's_rate_per_s": {"100 °C": {"r²SCAN": 7.9, "PBEsol": 7.1, "RPBE": 8.0, "spread": 0.9}, "400 °C": {"r²SCAN": 10.4, "PBEsol": 9.9, "RPBE": 10.4, "spread": 0.5}}, "in_r²SCAN": {"with_no_vacancy": {"distance_from_the_site_Å": 0.3, "neighbours": {"Ni": {"count": 1, "shortest_Å": 2.74, "mean_Å": 2.74}, "Zr": {"count": 8, "shortest_Å": 2.9, "mean_Å": 2.98}}, "charge_e": -1.43, "volume_Å³": 29.2, "moment_μB": 0.0}, "at_the_start": {"neighbours": {"Ni": {"count": 1, "shortest_Å": 2.86, "mean_Å": 2.86}, "Zr": {"count": 8, "shortest_Å": 2.92, "mean_Å": 3.0}}, "charge_e": -1.48, "volume_Å³": 31.1, "moment_μB": 0.0, "atoms_near": "Ni -0.18 2.71 0.91; Zr 1.93 1.11 1.88; Zr 2.27 1.07 -1.49; Zr 0.78 -2.69 -0.84; Zr -2.04 1.16 1.78; Zr -2.72 -0.97 -0.74; Zr -1.22 -2.08 1.82; Zr -0.98 2.27 -1.78; Zr 0.11 -0.54 -3.16"}, "at_the_top": {"neighbours": {"Zr": {"count": 8, "shortest_Å": 2.86, "mean_Å": 3.11}}, "charge_e": -1.32, "volume_Å³": 32.4, "moment_μB": 0.0, "atoms_near": "Zr 0.67 2.69 0.68; Zr -0.85 -1.23 -2.45; Zr 0.40 -0.82 2.75; Zr -2.95 -0.87 0.45; Zr -0.68 -3.06 0.40; Zr 2.68 -0.23 -1.71; Zr 0.43 2.12 -2.36; Ni 2.77 0.65 1.75; Ni 0.86 1.73 3.04"}, "moving_most_across_the_top": "the guest", "at_the_end": {"neighbours": {"Ni": {"count": 2, "shortest_Å": 2.75, "mean_Å": 2.81}, "Zr": {"count": 8, "shortest_Å": 2.94, "mean_Å": 3.12}}, "charge_e": -1.26, "volume_Å³": 30.5, "moment_μB": 0.0}, "jump_Å": 3.09, "neighbours_left_behind": 5, "other_atoms_that_moved_over_1_Å": [], "band": [[0.0, 0.0], [0.1, 0.06], [0.5, 0.17], [0.8, 0.31], [1.3, 0.38], [1.8, 0.39], [2.2, 0.41], [2.7, 0.29], [3.0, 0.17], [3.1, 0.07]], "moved_with_spin": false, "rise_in_the_cell's_pressure_from_start_to_top_GPa": 0.35, "estimated_change_at_a_relaxed_volume_eV": {"barrier": -0.03}}}], "run_times": ["r²SCAN relaxations and elastic bands in our DFT code, for a hop into a vacancy, 3 runs (99 atoms): 35 to 52 s each on one H200.", "searches for lower electronic states, and single points in r²SCAN, PBEsol and RPBE, in our DFT code, 7 runs (99 to 100 atoms): 38 to 144 s each on one H200.", "a search for paths on the learned potential PET-MAD-S 1.6, 4 runs (99 atoms): 131 to 517 s each on 4 vCPUs (Intel Xeon).", "r²SCAN relaxations and elastic bands in our DFT code, for a hop into a vacancy, 5 runs (99 atoms): 25 to 51 s each on one H100.", "searches for lower electronic states, and single points in r²SCAN, PBEsol and RPBE, in our DFT code, 8 runs (99 to 100 atoms): 43 to 145 s each on one H100.", "r²SCAN relaxations in our DFT code, of a guest on the host's site, 4 runs (100 atoms): 227 to 410 s each on 8 vCPUs (AMD EPYC 9755).", "r²SCAN relaxation of an element's crystal in our DFT code, 3 runs (1 to 2 atoms): 7 to 18 s each on 8 vCPUs (AMD EPYC).", "PBEsol relaxation of an element's crystal in our DFT code, 3 runs (1 to 2 atoms): 7 to 12 s each on 8 vCPUs (AMD EPYC).", "RPBE relaxation of an element's crystal in our DFT code, 3 runs (1 to 2 atoms): 8 to 13 s each on 8 vCPUs (AMD EPYC)."]}